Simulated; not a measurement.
{"property": "cleavage", "host": "Cu3Sn", "host_structure": "D0a", "plane": "(1 0 0)", "series": ["The cleavage of D0a Cu3Sn", "The cleavage of D0a crystals on (1 0 0)"], "definition": "The work of separation is the energy to part the crystal at a cut, per unit area, and so is the sum of the two new faces' energies. The rigid one moves the two sides apart with no atom relaxed, and the traction is its slope with the opening. The cut is the one with the lowest relaxed work that was found in the plane's own cell, and the lowest work also counts any wider cell that was searched. Griffith's toughness is the stress intensity at which a sharp mode-I crack on this plane releases the lowest work, by anisotropic elasticity in plane strain. It is given as a range over the directions of the crack's front. It leaves out lattice trapping and plastic flow, so a ductile metal's real toughness is far higher. The z axis is the plane's normal, so a slab's upper face is (1 0 0).", "method": "r²SCAN in VASP 6.6.1 (a patched build), on 24 atoms that are 16.4 Å thick, in a cell of 4.28 × 4.78 Å, with about 12.5 Å of vacuum once they're apart. The learned potential PET-MAD ranked 5 cuts of the plane's own cell, and searched the lowest for other forms, in 152 relaxations from shakes and bursts of heat. It searched 3 doubled cells likewise, for reconstructions and stepped cuts, in 1194 more. r²SCAN then relaxed the starts that are listed, and every value and structure here is DFT's. No atom was added or removed, and a reconstruction of a longer period would be missed. Proposed forms in which a layer peels off were left out, since in a metastable crystal they begin another phase. So were clean faces on which the search's heat or hard shakes had put an atom on another element's site, or sunk one metal below another, which takes diffusion. The slab's middle, with 8 of its atoms, was held as in the crystal. The rest was relaxed on 32 k-points, and the energy is on 64 k-points, with Methfessel–Paxton smearing of 0.2 eV and, where its faces differ, a dipole correction. A relaxation had that only if the slab has a gap and its two vacuum levels differ by over 1 eV. The closed cell has the same points in the plane, and its cut was opened by lengthening its third vector, with fewer points along that as it opens, which can move the curve's tail by up to 3% of the work. All values are from plane waves to 600 eV and the PAW datasets Cu_GW and Sn_d_GW. Stresses were corrected for the basis's Pulay stress. The clean cells were run without spin. PBEsol, RPBE and r²SCAN+rVV10 repeated the key energies, and the traction at r²SCAN's peak, as single points on its structures, strained to their own lattices, but for r²SCAN+rVV10, which is on r²SCAN's. The other functionals had the starting moments of r²SCAN's magnetic states, and tried no others. Bader's charges are from critic2. Neighbours are listed out to 3.14 Å, or to 1.22 times the nearest one's distance if that is more, and gaps are those on the k-mesh. There is no spin–orbit coupling, zero-point motion or temperature.", "known_errors": "The main method missed its check against published measurements, most of them taken from abstracts or at second hand: Griffith's toughness was off by 64% (1.3 MPa√m) at the median of 12 measured planes of metallic crystals, and too low in 9, as plastic flow adds to the real one, and the order was right in 60% of the pairs whose measurements differ by over 30%. The plane of lowest toughness was one that is seen to cleave most readily in 36 of 47 crystals. In a sample of planes, a finer k-mesh or a thicker slab moved the work by under 1%, but by 3% where a face reconstructs deeply. Single points in a second code, our DFT code, on the same structures gave most works within 2%, and all within about 4%. With dispersion a slab still attracts its images: twice the vacuum raised such functionals' works by up to 0.013 J/m², which is 3% of a layered crystal's. A harder search of the wider cells was then added wherever a wider form competes, except in metallic elements, but such a plane may have a still lower one. The traction is that of the cut of the lowest rigid work, and on the learned potential another cut's peak is over 10% lower in 4% of planes.", "rigid_work_of_separation_J_per_m2": {"r2SCAN": 2.67, "PBEsol": 2.88, "RPBE": 1.914, "r2SCAN+rVV10": 3.21}, "relaxed_work_of_separation_J_per_m2": {"r2SCAN": 2.32, "PBEsol": 2.55, "RPBE": 1.645, "r2SCAN+rVV10": 2.85}, "relaxed_work_of_separation_in_a_wider_cell_J_per_m2": {"r2SCAN": 2.2, "PBEsol": 2.43, "RPBE": 1.56, "r2SCAN+rVV10": 2.74}, "agreement_on_the_lowest_work": "The methods span 1.18 J/m², or 53% of their mean size.", "peak_traction_GPa": {"r2SCAN": 15.5, "PBEsol": 17.0, "RPBE": 12.3, "r2SCAN+rVV10": 16.9}, "agreement_on_the_traction": "The methods span 4.7 GPa, or 30% of their mean size.", "opening_at_the_peak_r2SCAN_ang": 0.6, "Griffith_toughness_r2SCAN_MPa_sqrt_m": [0.52, 0.59], "stiffness_along_the_normal_r2SCAN_GPa": 184, "cut": {"bonds_broken_in_the_cell": "1 Cu–Cu of 2.58 Å, 2 Cu–Cu of 2.62 Å, 1 Cu–Cu of 2.70 Å, 2 Cu–Sn of 2.70 Å, 1 Cu–Sn of 2.73 Å, 2 Cu–Sn of 2.74 Å, 1 Cu–Sn of 2.76 Å, 1 Cu–Cu of 2.77 Å, 1 Cu–Cu of 2.95 Å", "outermost_atoms": "1 Cu + 1 Sn on the upper face and 2 Cu on the lower", "gap_between_its_atomic_planes_ang": 1.35, "bonds_broken_per_nm2": 58.6, "rigid_work_per_broken_bond_r2SCAN_eV": 0.28}, "perfect_crystal_r2SCAN": {"space_group": "Pmmn (59)", "conventional_cell_to_which_the_indices_refer": {"a_ang": 5.471, "b_ang": 4.285, "c_ang": 4.781}, "atoms": [{"element": "Cu", "neighbours_ang": "1 Cu at 2.575, 2 Cu at 2.606, 2 Cu at 2.625, 1 Cu at 2.702, 2 Sn at 2.703, 1 Sn at 2.734, 1 Sn at 2.758, 1 Cu at 2.769, 1 Cu at 2.954", "bader_charge_e": -0.09}, {"element": "Cu", "neighbours_ang": "2 Cu at 2.575, 4 Cu at 2.625, 4 Sn at 2.744, 2 Cu at 2.954", "bader_charge_e": -0.09}, {"element": "Sn", "neighbours_ang": "4 Cu at 2.703, 4 Cu at 2.739, 2 Cu at 2.745, 2 Cu at 2.758", "bader_charge_e": 0.27}]}, "starts_on_the_coarser_mesh_r2SCAN": [{"start": "the rigid cut", "cut": {"bonds_broken_in_the_cell": "2 Cu–Cu of 2.58 Å, 2 Cu–Cu of 2.61 Å, 4 Cu–Sn of 2.70 Å, 2 Cu–Sn of 2.73 Å, 4 Cu–Sn of 2.74 Å, 2 Cu–Sn of 2.76 Å, 2 Cu–Cu of 2.77 Å, 2 Cu–Cu of 2.95 Å", "outermost_atoms": "1 Sn on the upper face and 1 Cu on the lower", "shape": "the sides interlock by 1.35 Å"}, "work_J_per_m2": 2.86, "ended": "with atoms on other sites"}, {"start": "the rigid cut", "work_J_per_m2": 2.32, "ended": "as the one given"}, {"start": "the rigid cut", "cut": {"bonds_broken_in_the_cell": "2 Cu–Cu of 2.58 Å, 2 Cu–Cu of 2.61 Å, 4 Cu–Sn of 2.70 Å, 2 Cu–Sn of 2.74 Å, 2 Cu–Cu of 2.77 Å, 2 Cu–Cu of 2.95 Å", "outermost_atoms": "1 Cu on both faces", "gap_between_its_atomic_planes_ang": 0.03}, "work_J_per_m2": 2.67}, {"start": "another start's end, with its atoms renumbered", "cut": {"bonds_broken_in_the_cell": "2 Cu–Cu of 2.58 Å, 2 Cu–Cu of 2.61 Å, 4 Cu–Sn of 2.70 Å, 2 Cu–Sn of 2.73 Å, 4 Cu–Sn of 2.74 Å, 2 Cu–Sn of 2.76 Å, 2 Cu–Cu of 2.77 Å, 2 Cu–Cu of 2.95 Å", "outermost_atoms": "1 Sn on the upper face and 1 Cu on the lower", "shape": "the sides interlock by 1.35 Å"}, "work_J_per_m2": 2.86}, {"start": "the potential's lowest", "cut": {"bonds_broken_in_the_cell": "2 Cu–Cu of 2.58 Å, 2 Cu–Cu of 2.61 Å, 4 Cu–Sn of 2.70 Å, 2 Cu–Sn of 2.73 Å, 4 Cu–Sn of 2.74 Å, 2 Cu–Sn of 2.76 Å, 2 Cu–Cu of 2.77 Å, 2 Cu–Cu of 2.95 Å", "outermost_atoms": "1 Sn on the upper face and 1 Cu on the lower", "shape": "the sides interlock by 1.35 Å"}, "work_J_per_m2": 2.79}, {"start": "a shake of the best", "work_J_per_m2": 2.32}, {"start": "the potential's lowest", "cells": 2, "cut": "another, which is stepped", "work_J_per_m2": 2.2, "ended": "as the one given"}, {"start": "the potential's lowest", "cells": 2, "cut": "another, which is stepped", "work_J_per_m2": 2.28}], "relaxed_slab_r2SCAN": {"work_function_eV": {"upper_face": 4.34, "lower_face": 4.5}, "outermost_atoms_of_the_upper_face": [{"element": "Sn", "depth_ang": 0.0, "moved_outwards_ang": 0.1, "moved_sideways_ang": 0.05, "neighbours_ang": "2 Cu at 2.655, 1 Cu at 2.719, 2 Cu at 2.742, 1 Cu at 2.796, 1 Cu at 2.827", "bader_charge_e": 0.22}, {"element": "Cu", "depth_ang": 0.29, "moved_outwards_ang": -0.19, "moved_sideways_ang": 0.22, "neighbours_ang": "1 Sn at 2.567, 2 Cu at 2.583, 1 Cu at 2.614, 2 Sn at 2.655, 1 Cu at 2.707", "bader_charge_e": -0.08}, {"element": "Cu", "depth_ang": 1.41, "moved_outwards_ang": 0.05, "moved_sideways_ang": 0.0, "neighbours_ang": "5 Cu at 2.578, 1 Sn at 2.719, 2 Sn at 2.750, 1 Sn at 2.827, 1 Cu at 2.833, 1 Cu at 2.955", "bader_charge_e": -0.14}, {"element": "Cu", "depth_ang": 1.45, "moved_outwards_ang": 0.03, "moved_sideways_ang": 0.06, "neighbours_ang": "2 Cu at 2.575, 1 Cu at 2.614, 2 Cu at 2.633, 1 Cu at 2.707, 1 Cu at 2.726, 3 Sn at 2.743, 1 Sn at 2.794", "bader_charge_e": -0.11}], "outermost_atoms_of_the_lower_face": [{"element": "Cu", "depth_ang": 0.0, "moved_outwards_ang": -0.28, "moved_sideways_ang": 0.25, "neighbours_ang": "1 Cu at 2.409, 2 Cu at 2.500, 1 Cu at 2.542, 2 Sn at 2.577, 1 Cu at 2.869", "bader_charge_e": -0.07}, {"element": "Cu", "depth_ang": 0.02, "moved_outwards_ang": -0.26, "moved_sideways_ang": 0.06, "neighbours_ang": "2 Cu at 2.500, 1 Cu at 2.535, 1 Sn at 2.546, 2 Cu at 2.551, 1 Sn at 2.571", "bader_charge_e": -0.08}, {"element": "Sn", "depth_ang": 0.93, "moved_outwards_ang": 0.17, "moved_sideways_ang": 0.06, "neighbours_ang": "1 Cu at 2.546, 3 Cu at 2.575, 2 Cu at 2.654, 3 Cu at 2.827, 1 Cu at 2.871, 1 Cu at 2.908", "bader_charge_e": 0.25}, {"element": "Cu", "depth_ang": 1.11, "moved_outwards_ang": -0.01, "moved_sideways_ang": 0.22, "neighbours_ang": "1 Cu at 2.409, 2 Cu at 2.551, 2 Sn at 2.654, 3 Cu at 2.720, 1 Sn at 2.745, 1 Cu at 2.844, 1 Cu at 2.869", "bader_charge_e": -0.08}], "structure": {"cell_ang": [[4.285, 0.0, 0.0], [0.0, 4.781, 0.0], [0.0, 0.0, 27.6]], "atoms_ang": ["Cu -2.142 0.490 6.528", "Cu 0.000 3.982 6.547", "Cu -2.142 3.134 7.641", "Sn 0.000 1.578 7.459", "Cu 0.000 3.991 9.082", "Cu -2.142 0.672 9.064", "Cu 0.000 1.437 10.286", "Sn -2.142 3.101 10.386", "Cu -2.142 0.742 11.721", "Cu 0.000 4.040 11.755", "Cu -2.142 3.351 13.106", "Sn 0.000 1.635 13.106", "Cu 0.000 4.040 14.456", "Cu -2.142 0.742 14.490", "Cu 0.000 1.430 15.841", "Sn -2.142 3.146 15.841", "Cu -2.142 0.724 17.173", "Cu 0.000 4.055 17.231", "Cu -2.142 3.348 18.620", "Sn 0.000 1.675 18.558", "Cu 0.000 4.093 19.957", "Cu -2.142 0.739 20.006", "Cu 0.000 1.651 21.124", "Sn -2.142 3.192 21.412"]}}, "slab_in_the_wider_cell_r2SCAN": {"cell": "4.28 × 9.56 Å", "sort": "a stepped cut, which shares the atoms otherwise between the sides", "work_function_eV": 4.47, "outermost_atoms_of_either_face": [{"element": "Cu", "depth_ang": 0.0, "neighbours_ang": "1 Cu at 2.470, 2 Cu at 2.506, 2 Cu at 2.539, 2 Sn at 2.619", "bader_charge_e": -0.07}, {"element": "Cu", "depth_ang": 0.01, "neighbours_ang": "1 Cu at 2.408, 1 Cu at 2.485, 2 Cu at 2.506, 2 Sn at 2.566, 1 Cu at 2.866", "bader_charge_e": -0.1}, {"element": "Sn", "depth_ang": 0.74, "neighbours_ang": "2 Cu at 2.566, 3 Cu at 2.609, 1 Cu at 2.755, 1 Cu at 2.870, 2 Cu at 2.935, 1 Cu at 2.972", "bader_charge_e": 0.22}, {"element": "Sn", "depth_ang": 0.81, "neighbours_ang": "1 Cu at 2.623, 1 Cu at 2.668, 4 Cu at 2.695, 1 Cu at 2.816, 1 Cu at 3.066", "bader_charge_e": 0.26}, {"element": "Cu", "depth_ang": 1.05, "neighbours_ang": "1 Cu at 2.408, 2 Cu at 2.539, 1 Sn at 2.667, 1 Cu at 2.683, 2 Sn at 2.695, 2 Cu at 2.746, 1 Cu at 2.790", "bader_charge_e": -0.1}], "structure": {"cell_ang": [[4.285, 0.0, 0.0], [0.0, 9.562, 0.0], [0.0, 0.0, 28.9]], "atoms_ang": ["Cu -0.001 4.327 6.689", "Cu -0.001 8.832 11.769", "Cu -2.143 0.741 11.779", "Cu -2.143 5.628 6.677", "Cu -0.001 1.687 7.805", "Sn -2.143 3.120 7.420", "Cu -0.001 6.502 7.723", "Sn -2.143 8.121 7.490", "Cu -2.143 0.810 8.921", "Cu -2.143 5.540 9.146", "Cu -0.001 4.114 9.164", "Cu -0.001 8.899 8.929", "Cu -2.143 3.308 10.285", "Sn -0.001 1.615 10.416", "Cu -2.143 8.193 10.305", "Sn -0.001 6.529 10.389", "Cu -0.001 4.047 11.733", "Cu -0.001 8.847 17.162", "Cu -2.143 0.734 17.213", "Cu -2.143 5.496 11.785", "Cu -0.001 1.430 13.106", "Sn -2.143 3.146 13.106", "Cu -0.001 6.211 13.106", "Sn -2.143 7.927 13.106", "Cu -2.143 0.742 14.456", "Cu -2.143 5.523 14.456", "Cu -0.001 4.040 14.490", "Cu -0.001 8.821 14.490", "Cu -2.143 3.351 15.841", "Sn -0.001 1.635 15.841", "Cu -2.143 8.132 15.841", "Sn -0.001 6.417 15.841", "Cu -0.001 4.040 17.167", "Cu -0.001 8.716 22.270", "Cu -2.143 0.454 22.258", "Cu -2.143 5.512 17.178", "Cu -0.001 1.474 18.662", "Sn -2.143 3.167 18.530", "Cu -0.001 6.151 18.641", "Sn -2.143 7.815 18.557", "Cu -2.143 0.668 19.783", "Cu -2.143 5.445 20.018", "Cu -0.001 3.971 20.025", "Cu -0.001 8.803 19.801", "Cu -2.143 3.094 21.141", "Sn -0.001 1.662 21.526", "Cu -2.143 7.842 21.224", "Sn -0.001 6.223 21.456"]}}, "run_times": ["r²SCAN relaxation of the crystal, in VASP (8 atoms): 1,254 s on 32 vCPUs (AMD EPYC).", "a search of cuts and their faces on the learned potential PET-MAD, 2 runs (24 atoms): 388 to 420 s each on 16 vCPUs (AMD EPYC, Intel Xeon).", "r²SCAN relaxation of a slab, in VASP, 9 runs (24 to 48 atoms): 433 to 6,084 s each on 32 vCPUs (AMD EPYC, Intel Xeon).", "r²SCAN relaxation of a slab, from a shake, in VASP (24 atoms): 1,100 s on 32 vCPUs (Intel Xeon).", "r²SCAN single point of a slab, in VASP, 7 runs (24 to 48 atoms): 503 to 3,661 s each on 32 vCPUs (AMD EPYC).", "r²SCAN single point of the closed cell, in VASP (24 atoms): 602 s on 32 vCPUs (Intel Xeon).", "r²SCAN single point of a partly opened cut, in VASP, 10 runs (24 atoms): 398 to 1,117 s each on 32 vCPUs (AMD EPYC, Intel Xeon).", "PBEsol relaxation of the crystal, in VASP (8 atoms): 217 s on 32 vCPUs (AMD EPYC).", "PBEsol single point of the closed cell, in VASP (24 atoms): 475 s on 32 vCPUs (AMD EPYC).", "PBEsol single point of a slab, in VASP, 4 runs (24 to 48 atoms): 505 to 2,632 s each on 32 vCPUs (AMD EPYC, Intel Xeon).", "PBEsol single point of a partly opened cut, in VASP (24 atoms): 452 s on 32 vCPUs (AMD EPYC).", "RPBE relaxation of the crystal, in VASP (8 atoms): 342 s on 32 vCPUs (AMD EPYC).", "RPBE single point of the closed cell, in VASP (24 atoms): 423 s on 32 vCPUs (AMD EPYC).", "RPBE single point of a slab, in VASP, 4 runs (24 to 48 atoms): 474 to 2,345 s each on 32 vCPUs (AMD EPYC, Intel Xeon).", "RPBE single point of a partly opened cut, in VASP (24 atoms): 460 s on 32 vCPUs (AMD EPYC).", "r²SCAN+rVV10 single point of the closed cell, in VASP (24 atoms): 723 s on 32 vCPUs (AMD EPYC).", "r²SCAN+rVV10 single point of a slab, in VASP, 4 runs (24 to 48 atoms): 881 to 5,152 s each on 32 vCPUs (AMD EPYC, Intel Xeon).", "r²SCAN+rVV10 single point of a partly opened cut, in VASP (24 atoms): 1,767 s on 32 vCPUs (AMD EPYC).", "a search of faces in a wider cell on the learned potential PET-MAD, 12 runs (48 atoms): 500 to 2,055 s each on 16 vCPUs (AMD EPYC).", "r²SCAN phonons and stiffness of the unstrained crystal, in VASP (32 atoms): 18,027 s on 32 vCPUs (AMD EPYC)."]}